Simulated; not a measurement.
{"material": "amorphous SiO₂/largely crystalline HfO₂ with an oxide layer of 75% Be and 25% Th", "family": "dipole layers between amorphous silica and largely crystalline hafnia", "design": {"dopant": "Be", "codopant": "Th", "share": 25}, "added_cations_1e14_per_cm2": {"Be": 5.44, "Th": 1.81}, "method": "Learned potentials made this structure. NEP89 quenched the two films, and PET-MAD relaxed them, and then, with every mass set to 25 u, melted the middle of the stack at 5000 K, held it at 3200 K for 4.5 ps, cooled it to 1400 K in 9 ps and then to 100 K, and relaxed it. r²SCAN at 500 eV (PAW, Γ point, dipole correction) then relaxed it for up to 12 steps, towards 0.12 eV/Å. Atoms tagged 0 stayed where the potentials put them, and those tagged 2 moved as one body. The undoped stacks' and crystalline oxides' values were calculated beforehand in the DFT code, with the same PAW files. A threshold shift is the vacuum step of a blank, which is the same stack with a layer of HfO₂, less this stack's.", "check_against_measurements": "This method missed its check: for six elements, differences between mean shifts were 0.32 V off, where 0.25 was allowed and predicting no change gives 0.44. That supports a large change's direction, and not its size. The other quantities are unchecked. No measured shift was compared for Be. No measured shift was compared for Th.", "limits": "There is no silicon channel, gate metal or fixed charge, and the layer was put at the interface by hand. The potentials have no explicit long-range electrostatics. PET-MAD's energies favour large dipoles more than r²SCAN's do, so it probably exaggerates differences between layers. The slab's free faces can set its gap. The melt's height is fixed by an assumed volume for each oxide, which the added thickness mostly repeats.", "note": "This is one small glass. Its step scatters from glass to glass by 0.6 to 1.2 V, depending on the layer, so only the mean of many is a prediction. A state's shares are as the DFT code divides it among the atoms, and another division would give other shares.", "zero_of_the_shifts": "The blank only adds HfO₂ to HfO₂, which should shift nothing, yet its vacuum step lies 0.26 ± 0.05 V from that of the stack with no layer, for an unknown cause. So the zero of these shifts is unsure by about that much, and those from the blank were mostly more negative than the measured ones. This layer's mean shift is negative from the blank and positive from the stack with no layer, so the calculation doesn't show which way it moves a threshold.", "threshold_shift_of_all_cells_V": {"mean": -0.109, "standard_error": 0.065, "cells": 127, "mean_from_the_stack_with_no_layer": 0.157}, "r2SCAN": {"vacuum_step_hafnia_less_silica_eV": -0.826, "slab_gap_eV": 4.358, "highest_filled_state_shares": {"Si": 0.0, "O": 0.95, "Hf": 0.05, "Be": 0.0, "Th": 0.0}, "lowest_empty_state_shares": {"Si": 0.0, "O": 0.38, "Hf": 0.61, "Be": 0.0, "Th": 0.0}, "threshold_shift_V": -1.266, "largest_force_left_eV_per_angstrom": 0.113, "dopants": {"Be": {"effective_coordination_number": 3.38, "oxygen_bond_angstrom": 1.579, "share_of_its_oxygens_on_Si": 0.41, "share_of_its_oxygens_on_Hf": 0.53}, "Th": {"effective_coordination_number": 5.21, "oxygen_bond_angstrom": 2.322, "share_of_its_oxygens_on_Si": 0.25, "share_of_its_oxygens_on_Hf": 0.58}}, "Si_O_Si_bridges": 44, "oxygens_on_one_Si": 8, "O_O_bonds": 0}, "structure_from_the_learned_potentials": {"cell_angstrom": [10.5, 10.5, 28.0], "elements": "Si O Si Si Si O O O O Si O O Si O O O O O Si O O Si O O Si Si O Si O Si O O O O Si O O Si O Si O O O Si Si O Si Si Si O Si O O O Si O O O O O O O O Si O O O O O Si O O O Hf Hf Hf Hf Hf Hf O Hf O Hf O O O O O Hf Hf O O O O Hf O O O Hf O O O O O Hf O O O O Hf Hf Hf Hf O O O O O O O O Hf O Hf O O O Hf O O O O Hf O O O O Hf O Hf O O Hf O O O Be O Th Be O Be Th O Be O Be Be O O O O", "tags": "111101100011101111100011001001100010010001111001001111000110010000110111121221211111212122211222211112121211212212112211112112211122112222221222111111111111111111", "positions_angstrom": [[9.577, 8.471, 11.87], [10.27, 9.742, 12.536], [6.826, 7.606, 12.037], [2.363, 7.424, 9.489], [8.864, 7.868, 6.332], [10.337, 1.927, 11.774], [1.648, 6.318, 10.441], [5.533, 2.681, 6.67], [7.373, 4.471, 6.03], [2.384, 2.802, 8.885], [3.463, 9.721, 12.898], [8.932, 3.474, 10.311], [5.19, 3.453, 10.992], [10.433, 10.126, 8.56], [4.45, 10.274, 10.551], [8.703, 0.995, 9.81], [9.409, 8.218, 10.256], [3.218, 1.629, 9.513], [8.186, 7.446, 9.449], [9.747, 3.645, 5.381], [7.304, 3.575, 8.474], [9.928, 2.061, 5.761], [6.804, 6.2, 12.794], [2.546, 8.629, 10.528], [4.35, 5.27, 8.789], [6.373, 3.944, 7.18], [1.855, 5.983, 13.249], [0.784, 9.171, 7.548], [3.167, 4.187, 8.67], [1.007, 6.03, 11.879], [0.221, 4.652, 11.703], [6.188, 0.344, 5.651], [8.029, 0.079, 7.496], [1.421, 7.861, 8.234], [0.879, 3.186, 11.55], [2.064, 2.247, 7.422], [4.922, 0.519, 8.003], [6.585, 2.022, 13.001], [10.311, 8.581, 6.411], [8.949, 4.845, 6.162], [3.718, 6.763, 8.869], [10.384, 7.121, 12.442], [8.128, 8.445, 12.552], [8.567, 4.417, 9.048], [4.669, 0.996, 9.524], [1.906, 10.106, 6.865], [2.13, 1.106, 6.288], [8.888, 2.026, 11.021], [5.07, 1.144, 6.503], [5.334, 5.141, 7.521], [5.078, 9.826, 13.244], [5.604, 8.488, 12.573], [5.665, 2.161, 10.068], [8.344, 5.86, 9.699], [7.746, 10.481, 5.89], [3.649, 1.097, 5.705], [9.071, 6.394, 5.657], [5.189, 4.837, 10.136], [3.285, 1.814, 14.269], [9.815, 1.931, 7.39], [0.899, 1.515, 5.29], [5.702, 0.712, 12.7], [9.45, 4.824, 7.719], [9.256, 0.728, 8.329], [8.181, 7.773, 7.817], [7.981, 8.925, 5.451], [3.804, 3.157, 11.682], [6.23, 3.462, 12.259], [8.751, 1.072, 5.173], [3.022, 9.959, 11.31], [6.865, 7.735, 10.378], [1.229, 3.092, 9.967], [1.971, 9.128, 18.765], [7.083, 9.181, 22.398], [5.447, 7.729, 17.636], [8.833, 6.597, 21.299], [5.331, 1.345, 21.296], [3.789, 5.109, 18.656], [5.331, 6.594, 21.3], [4.27, 5.407, 14.572], [8.66, 7.278, 17.208], [6.795, 6.64, 16.476], [9.518, 3.474, 15.951], [5.302, 6.492, 19.184], [1.83, 10.476, 22.767], [7.588, 3.816, 16.247], [0.086, 5.188, 20.819], [1.711, 6.474, 18.9], [0.082, 9.184, 22.398], [1.831, 6.595, 21.303], [0.078, 10.438, 20.814], [1.796, 1.141, 19.196], [10.193, 3.313, 17.903], [3.58, 10.433, 20.812], [0.082, 3.931, 22.4], [7.083, 2.458, 21.008], [1.829, 2.782, 22.824], [6.588, 1.503, 17.199], [0.046, 6.312, 14.654], [5.321, 9.288, 18.958], [9.048, 6.422, 19.031], [8.833, 8.033, 22.826], [1.002, 0.78, 14.085], [5.331, 10.474, 22.769], [6.966, 0.083, 18.633], [0.083, 7.714, 21.008], [10.193, 8.652, 17.524], [3.794, 6.532, 17.208], [8.83, 10.474, 22.773], [3.593, 10.36, 18.667], [8.833, 1.346, 21.298], [3.582, 9.181, 22.397], [0.173, 10.189, 18.747], [1.832, 8.035, 22.827], [5.205, 1.294, 19.164], [4.998, 9.874, 14.846], [7.084, 10.431, 20.813], [3.581, 7.707, 21.011], [7.402, 8.893, 17.591], [3.814, 9.011, 16.993], [1.811, 6.39, 15.626], [3.138, 0.02, 15.223], [0.081, 2.466, 21.005], [1.588, 2.366, 17.493], [10.035, 5.701, 16.729], [7.083, 7.708, 21.009], [8.829, 5.224, 22.77], [2.141, 7.783, 17.163], [8.848, 0.636, 19.12], [8.792, 1.604, 15.51], [5.332, 2.782, 22.822], [3.578, 5.181, 20.817], [0.161, 5.144, 18.683], [4.843, 3.697, 17.903], [7.079, 5.182, 20.814], [3.581, 2.458, 21.009], [5.33, 5.223, 22.772], [3.58, 3.93, 22.4], [8.833, 2.782, 22.826], [1.829, 1.347, 21.295], [2.047, 4.006, 18.536], [5.332, 8.033, 22.823], [7.082, 3.93, 22.398], [1.832, 5.225, 22.779], [1.878, 0.524, 11.46], [1.721, 3.045, 12.916], [2.841, 5.885, 14.501], [0.359, 0.728, 17.063], [6.338, 5.021, 14.664], [0.711, 0.505, 12.459], [1.637, 9.14, 15.589], [7.258, 2.19, 15.919], [10.003, 10.128, 15.248], [9.484, 4.715, 14.36], [1.649, 2.24, 14.319], [6.479, 2.47, 14.526], [3.207, 2.591, 12.925], [5.507, 2.346, 17.992], [1.103, 2.983, 15.616], [7.99, 1.67, 12.292], [9.345, 7.796, 15.208], [3.188, 1.073, 16.977]]}, "structure_after_r2SCAN": {"cell_angstrom": [10.5, 10.5, 28.0], "elements": "Si O Si Si Si O O O O Si O O Si O O O O O Si O O Si O O Si Si O Si O Si O O O O Si O O Si O Si O O O Si Si O Si Si Si O Si O O O Si O O O O O O O O Si O O O O O Si O O O Hf Hf Hf Hf Hf Hf O Hf O Hf O O O O O Hf Hf O O O O Hf O O O Hf O O O O O Hf O O O O Hf Hf Hf Hf O O O O O O O O Hf O Hf O O O Hf O O O O Hf O O O O Hf O Hf O O Hf O O O Be O Th Be O Be Th O Be O Be Be O O O O", "tags": "111101100011101111100011001001100010010001111001001111000110010000110111121221211111212122211222211112121211212212112211112112211122112222221222111111111111111111", "positions_angstrom": [[9.544, 8.517, 11.818], [10.226, 9.798, 12.473], [6.791, 7.627, 11.96], [2.358, 7.402, 9.478], [8.864, 7.868, 6.332], [10.343, 1.944, 11.726], [1.603, 6.277, 10.364], [5.533, 2.681, 6.67], [7.373, 4.471, 6.03], [2.384, 2.802, 8.885], [3.459, 9.791, 12.86], [8.925, 3.462, 10.291], [5.244, 3.482, 10.935], [10.433, 10.126, 8.56], [4.433, 10.258, 10.507], [8.691, 0.981, 9.806], [9.389, 8.251, 10.21], [3.225, 1.648, 9.524], [8.177, 7.449, 9.43], [9.747, 3.645, 5.381], [7.304, 3.575, 8.474], [9.928, 2.061, 5.761], [6.771, 6.224, 12.703], [2.572, 8.554, 10.568], [4.35, 5.27, 8.789], [6.373, 3.944, 7.18], [1.836, 6.0, 13.154], [0.784, 9.171, 7.548], [3.167, 4.187, 8.67], [0.959, 6.046, 11.809], [0.135, 4.688, 11.648], [6.188, 0.344, 5.651], [8.029, 0.079, 7.496], [1.421, 7.861, 8.234], [0.827, 3.242, 11.484], [2.064, 2.247, 7.422], [4.922, 0.519, 8.003], [6.592, 2.054, 12.938], [10.311, 8.581, 6.411], [8.949, 4.845, 6.162], [3.718, 6.763, 8.869], [10.376, 7.179, 12.365], [8.087, 8.476, 12.475], [8.562, 4.427, 9.047], [4.668, 1.002, 9.515], [1.906, 10.106, 6.865], [2.13, 1.106, 6.288], [8.881, 2.02, 11.004], [5.07, 1.144, 6.503], [5.334, 5.141, 7.521], [5.09, 9.871, 13.151], [5.563, 8.518, 12.476], [5.676, 2.167, 10.022], [8.358, 5.868, 9.704], [7.746, 10.481, 5.89], [3.649, 1.097, 5.705], [9.071, 6.394, 5.657], [5.241, 4.87, 10.098], [3.313, 1.926, 14.165], [9.815, 1.931, 7.39], [0.899, 1.515, 5.29], [5.705, 0.756, 12.593], [9.45, 4.824, 7.719], [9.256, 0.728, 8.329], [8.181, 7.773, 7.817], [7.981, 8.925, 5.451], [3.852, 3.238, 11.616], [6.31, 3.486, 12.164], [8.751, 1.072, 5.173], [3.009, 9.94, 11.265], [6.831, 7.747, 10.304], [1.196, 3.121, 9.915], [1.993, 9.314, 18.583], [7.125, 9.398, 22.217], [5.486, 7.908, 17.457], [8.875, 6.814, 21.118], [5.373, 1.562, 21.116], [3.864, 5.275, 18.481], [5.373, 6.812, 21.119], [4.226, 5.377, 14.458], [8.68, 7.432, 17.057], [6.824, 6.776, 16.308], [9.539, 3.578, 15.85], [5.356, 6.676, 19.005], [1.872, 10.693, 22.586], [7.613, 3.894, 16.156], [0.128, 5.405, 20.639], [1.746, 6.665, 18.745], [0.124, 9.401, 22.218], [1.873, 6.812, 21.122], [0.121, 10.655, 20.634], [1.84, 1.344, 19.023], [10.273, 3.462, 17.773], [3.622, 10.65, 20.632], [0.124, 4.149, 22.22], [7.125, 2.675, 20.828], [1.872, 2.999, 22.643], [6.6, 1.609, 17.032], [0.048, 6.399, 14.559], [5.355, 9.454, 18.796], [9.093, 6.609, 18.871], [8.875, 8.25, 22.645], [1.056, 0.855, 13.95], [5.373, 10.691, 22.588], [7.001, 0.235, 18.474], [0.125, 7.931, 20.828], [10.159, 8.864, 17.364], [3.849, 6.686, 17.036], [8.872, 10.691, 22.592], [3.629, 10.526, 18.509], [8.875, 1.563, 21.117], [3.624, 9.398, 22.216], [0.214, 10.385, 18.579], [1.874, 8.252, 22.646], [5.237, 1.476, 18.998], [5.054, 9.946, 14.748], [7.126, 10.648, 20.632], [3.623, 7.925, 20.83], [7.421, 9.043, 17.422], [3.839, 9.17, 16.839], [1.831, 6.501, 15.516], [3.178, 0.115, 15.098], [0.123, 2.683, 20.825], [1.676, 2.547, 17.317], [10.046, 5.832, 16.594], [7.125, 7.925, 20.829], [8.871, 5.441, 22.589], [2.188, 7.922, 17.022], [8.881, 0.812, 18.924], [8.816, 1.72, 15.383], [5.374, 2.999, 22.642], [3.62, 5.398, 20.636], [0.214, 5.312, 18.526], [4.886, 3.846, 17.721], [7.121, 5.399, 20.634], [3.623, 2.676, 20.828], [5.372, 5.44, 22.592], [3.622, 4.147, 22.219], [8.875, 3.0, 22.645], [1.871, 1.564, 21.114], [2.109, 4.222, 18.312], [5.374, 8.25, 22.642], [7.124, 4.147, 22.217], [1.874, 5.442, 22.599], [1.829, 0.467, 11.325], [1.737, 3.122, 12.795], [2.821, 5.911, 14.408], [0.438, 0.899, 16.892], [6.317, 5.079, 14.603], [0.71, 0.533, 12.366], [1.659, 9.261, 15.464], [7.304, 2.288, 15.792], [10.036, 10.24, 15.14], [9.462, 4.819, 14.26], [1.672, 2.314, 14.195], [6.463, 2.522, 14.447], [3.238, 2.739, 12.862], [5.536, 2.482, 17.805], [1.123, 3.107, 15.448], [8.013, 1.651, 12.288], [9.377, 7.914, 15.071], [3.247, 1.23, 16.822]]}, "run_times": ["melt and quench of 2 cells with the learned potential PET-MAD, 64 runs (162 atoms): 2,350 to 7,315 s each on 4 vCPUs (AMD EPYC, Intel Xeon).", "r²SCAN relaxation, 128 runs (162 atoms): 141 to 1,270 s each on 16 vCPUs (AMD EPYC, Intel Xeon).", "HSE06 single point, 4 runs (162 atoms): 645 to 1,052 s each on 16 vCPUs (AMD EPYC, Intel Xeon)."]}